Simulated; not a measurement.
{"formula": "BaSrMg2Sn2", "space_group": "P-3m1", "property": "band gap", "method": {"name": "HSE06, without phonons or spin–orbit coupling, but for the values that name the coupling", "program": "dft", "known_error": "In our tests HSE06 closed several narrow gaps, of up to 0.3 eV, and an optical one of 0.75 eV. A zero can also be false where the real crystal has a lower symmetry."}, "values": {"band_gap_eV": 0.0, "band_gap_with_spin_orbit_eV": 0.0}, "structure": {"cell": {"a": 5.012, "c": 8.874}, "sites": [["Ba", "1a", 0, 0, 0], ["Sr", "1b", 0, 0, 0.5], ["Mg", "2d", "1/3", "2/3", 0.2898], ["Sn", "2d", "1/3", "2/3", 0.7314]], "relaxed_in": "r²SCAN", "starting_structure": "a calculated one from the Alexandria database"}, "ground_state": {"method": "r²SCAN", "program": "dft", "energy_above_hull_meV_per_atom": 57, "band_gap_eV": 0.0, "band_gap_with_spin_orbit_eV": 0.0, "magnetic_order": "none"}, "notes_on_the_results": {"notes": ["The valence and conduction bands overlap, by at least 0.55 eV.", "When HSE06 is made self-consistent with spin–orbit coupling, any gap is still under 0.05 eV."]}, "run_times": {"this_property": ["HSE06 single point with band energies (6 atoms, 81 k-points, bands at 1 k-point): 12 s on 16 vCPUs (AMD EPYC).", "HSE06+SOC single point with band energies (6 atoms, 81 k-points, bands at 1 k-point): 77 s on 16 vCPUs (Intel Xeon).", "Together these used 24 vCPU-minutes."]}}